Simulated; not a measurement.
{"formula": "DyNiSb", "space_group": "F-43m", "property": "the paramagnet's gap, local moments and mass enhancement, from its d electrons' repulsion", "method": {"name": "DFT+DMFT, starting from the crystal as relaxed in r²SCAN", "program": "w2dynamics 1.1.5; Quantum ESPRESSO 7.5; TRIQS 4.0.2", "settings": {"double_counting": "fixed", "bands": "pbesol", "kelvin": 600, "anion_u": true}, "run_in": "PBEsol+DMFT at 600 K with a fixed double counting", "by_quantity": ["band gap: PBEsol+DMFT at 600 K with a fixed double counting, paramagnetic"], "in_general": "Dynamical mean-field theory solves open d shells' density–density repulsion by quantum Monte Carlo, without magnetic order, spin–orbit coupling or correlations between atoms. It starts from DFT, with a fixed U lowering anions' p levels. U is from linear response (±0.5 eV), and J 70% of the atom's. Gaps are mostly within 1 eV of measurement (Fe₂O₃'s is nearly doubled), γ within about threefold. Some Mott insulators stay metallic. This calculation starts from PBEsol's bands. In our tests its gaps on r²SCAN's and PBEsol's bands differed by up to about 0.8 eV, either way. On r²SCAN's its γ was lower in 9 of 10 metals, typically by 15%, and so further below measurement in 8. On r²SCAN's bands over a third of the high-spin oxides of Mn, Fe and Co didn't settle, and so got no values. On PBEsol's, the fluoride MnF₂'s gap is 2 to 4 eV too narrow. Quantum ESPRESSO gives the bands and U. TRIQS gives the orbitals and lattice sums, and w2dynamics the Monte Carlo, which TRIQS repeats. Our own scripts run the loop, fit the self-energy, and derive gaps, masses and γ.", "caveats": ["A broad band may give none, though it holds many states. The gap is found from a self-energy that is continued from imaginary frequencies, so gaps that differ by under about 0.4 eV may differ only by noise.", "Hund's coupling, the double counting and the use of a U on anions were chosen here to suit measured gaps, masses and heat capacities, perhaps including this crystal's.", "Our PAW files hold the 4f electrons of Dy in the core, as those of a trivalent ion, so its 4f moments and levels are left out unless a method treats that shell by name."]}, "values": {"paramagnet's_state_by_DMFT_(insulator_semimetal_bad_metal_damped_metal_or_Fermi_liquid)": "insulator", "paramagnet's_gap_by_DMFT_in_eV": 0.3, "magnetic_ions'_share_of_the_states_at_the_poorer_edge_of_the_gap_by_DMFT_taken_as_0_if_there_is_no_gap_or_a_wide_band_sets_it_in_%": 0, "mass_enhancement_by_DMFT": null, "electronic_heat_capacity_coefficient_γ_by_DMFT_per_formula_unit_in_mJ/(mol_K²)": null, "paramagnet's_largest_lasting_local_moment_along_one_axis_by_DMFT_in_μB": 0, "largest_instantaneous_local_moment_along_one_axis_by_DMFT_in_μB": 0.95}, "structure": {"cell": {"a": 6.308}, "sites": [["Dy", "4a", 0, 0, 0], ["Ni", "4c", 0.25, 0.25, 0.25], ["Sb", "4b", 0.5, 0.5, 0.5]], "relaxed_in": "r²SCAN", "starting_structure": "a measured one from the Crystallography Open Database"}, "notes_on_the_results": {"notes": ["The paramagnet is an insulator, with a gap of 0.3 eV, where the bands have a gap of 0.3 eV. In their nearest 0.5 eV, the main bodies of states are 44% Ni d on the filled side and 31% Ni d on the empty one. They begin 0.2 eV further apart than the gap's edges, so the few states that set it may be of another kind.", "Ni's d shell holds 9.08 electrons with its share of the bonds (8.99 in the bands), and that number fluctuates by ±0.65. Electrons in each orbital: t₂ 1.82 × 3; e 1.81 × 2.", "Ni's moment is 0.95 μB at any instant, as a root mean square along one axis, and 0.00 μB of that lasts rather than being screened. Its d states peak at about −1.4 eV from the middle of the gap. Peaks that lie over 1 eV away are rough, and may merge. A broad band may give none, though it holds many states. The gap is found from a self-energy that is continued from imaginary frequencies, so gaps that differ by under about 0.4 eV may differ only by noise."], "on_the_method": {"caveats": ["In their nearest 0.5 eV, the main bodies of states are 44% Ni d on the filled side and 31% Ni d on the empty one. They begin 0.2 eV further apart than the gap's edges, so the few states that set it may be of another kind."]}}, "run_times": {"this_calculation": ["Quantum ESPRESSO, DFPT@PBEsol linear-response Hubbard U with its ground state (3 atoms, 1 perturbed atom, coarse k- and q-meshes): 29 s on 16 vCPUs (AMD EPYC)."]}}